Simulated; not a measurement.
{"formula": "La2Ag2O2TeSe", "space_group": "P4mm", "property": "point defect", "of": {"defect": "Te vacancy"}, "method": {"name": "r²SCAN supercell at one k-point, searched from several starting structures in PBEsol, corrected for its size, and set against HSE06's band edges", "program": "VASP 6.6.1, with our DFT code for the band edges and the permittivity, and pydefect 0.10.1 for the correction", "known_error": "Seven anion vacancies' levels were 0.6 eV from measured ones on average; formation energies were 0.5 eV off for Schottky and Frenkel pairs, nearly all in halides, and a like calculation of neutral oxygen vacancies was 0.8 eV off."}, "notes": ["Charges from +2 to 0 were calculated, in a supercell of 64 atoms whose images lie 11.8 Å apart. There, at one mean-value k-point, away from Γ, VASP relaxed six defect structures with PBEsol, and then, with r²SCAN, the best at each charge that the defect held. A relaxation stops, often at its first step in the second functional, once it is predicted to gain under 4 meV more in the first or 8 meV in the second, and that gain is counted. One that runs out of steps may have up to 50 meV left. The size correction (after Kumagai and Oba) uses a static permittivity of 17 to 23 by axis.", "O₂ is taken as no richer than at 1000 K and 1 bar, and all else is at 0 K.", "The remaining notes are on the crystal's structure and ground state.", "r²SCAN puts Cu's and Ag's filled d levels too high, so such a compound's gap is typically 0.6 to 1.1 eV too narrow, and can close.", "With spin–orbit coupling a gap in r²SCAN is usually too narrow, so it needn't be nearer the real one than the gap without."], "caution": "Some of these results are doubtful; see the notes after them.", "values": {"host_band_gap_eV": 2.05, "stable_charges": null, "transition_levels": [{"charges": "+2/+1", "above_valence_band_eV": 0.55, "below_conduction_band_eV": 1.49}, {"charges": "+1/0", "above_valence_band_eV": 0.59, "below_conduction_band_eV": 1.46}], "formation_energy_with_fermi_level_at_valence_band_top_eV": {"+2": 0.53, "+1": 1.08, "0": 1.67}, "formation_energy_with_fermi_level_in_mid_gap_eV": 1.67, "growth_for_these_energies": {"favours_the_defect": "most", "chemical_potentials_from_elements_at_0_K_eV": {"Te": -0.36}, "in_equilibrium_with": ["elemental Ag", "solid LaAgOSe from OQMD", "solid LaAgOTe from OQMD", "solid La₂O₂Se from the Materials Project"]}, "opposite_growth": {"chemical_potentials_from_elements_at_0_K_eV": {"Te": 0.0}, "in_equilibrium_with": ["elemental Te"], "adds_to_formation_energy_eV": 0.36}, "unpaired_electrons": {"+2": 0, "+1": 1, "0": 0}, "capture_of_a_carrier": {"charge_before": 1, "captures": "electron", "zero_phonon_line_eV": 1.46, "relaxation_energy_eV": 0.44, "mean_phonon_energy_meV": 14, "huang_rhys_factor": 30.8, "classical_barrier_to_nonradiative_capture_eV": 0.58, "emission_peak_if_radiative_eV": 1.01, "emission_width_at_300_K_eV": 0.36}}, "structure": {"cell": {"a": 4.183, "c": 9.701}, "sites": [["Ag", "2c", 0.5, 0, 0], ["La", "1a", 0, 0, 0.3555], ["La", "1b", 0.5, 0.5, 0.5995], ["O", "2c", 0.5, 0, 0.4788], ["Te", "1a", 0, 0, 0.7943], ["Se", "1b", 0.5, 0.5, 0.1888]], "relaxed_in": "r²SCAN", "starting_structure": "a calculated one from the Open Quantum Materials Database"}, "ground_state": {"method": "r²SCAN", "program": "our DFT code", "energy_above_hull_meV_per_atom": 3, "magnetic_order": "none"}, "notes_on_the_results": {"notes": ["Aligned by the mean electrostatic potential, HSE06's valence-band top lies 0.32 eV below r²SCAN's, and its conduction-band bottom 0.10 eV above r²SCAN's, whose gap is 1.62 eV with the supercell's settings. These values leave out spin–orbit coupling, which narrows the ground state's gap by 0.19 eV. Unless it is said below, a deep level stays put while those edges move, so its depth changes by that edge's shift.", "At a charge of +2, its 4 nearest Ag (at first 2.89 Å away) move about 0.15 Å outwards, and its 4 nearest La (at first 3.51 Å away) move about 0.05 Å outwards. At a charge of +1, with one unpaired electron, its 4 nearest Ag (at first 2.89 Å away) move about 0.1 Å inwards, and its 4 nearest La (at first 3.51 Å away) move about 0.05 Å outwards. At a charge of 0, its 4 nearest Ag (at first 2.89 Å away) move about 0.3 Å inwards, and its 4 nearest La (at first 3.51 Å away) move about 0.05 Å outwards.", "These energies put the crystal 3 meV per atom above its competing phases of other formulas, which is within the functional's error, so it is taken as level with them, which narrows the chemical potentials' range or fixes them.", "At a charge of +1 the defect can capture an electron from the conduction-band bottom, which frees 1.46 eV. The atoms then move, by 5.6 amu^½ Å in mass-weighted distance, and give 0.44 eV to phonons, so the emission peaks at 1.01 eV. Of that relaxation, 0.15 eV is the correction for the cell's size, mostly for the ions' polarisation beyond it. The motion and its forces are only those within the cell. By the forces that set off that motion, the phonons' mean energy is 14 meV, and so the Huang–Rhys factor is 31. That makes the band 0.19 eV wide at half its height in the cold, and 0.36 eV at 300 K. The two states' parabolas cross 0.58 eV up, which is the classical barrier to capture without light. Any error in HSE06's gap passes into these energies. Stiff modes rule the phonons' mean energy, so the Huang–Rhys factor is a lower bound. In our tests in GaN, this method's emission peaks were 0.15 to 0.9 eV too low.", "No run was made at a negative charge, since the search stops where PBEsol shows no level of the defect's own for more electrons, so such a state isn't ruled out.", "A separate search, for the crystal's doping limits, found this defect lower, with a formation energy at the valence-band top of 3.55 eV at a charge of −1. So which charges are stable isn't settled, nor is any level or energy that this undercuts.", "These numbers aren't settled, and are only for information. The charges that came out stable are +2, +1 and 0.", "The charge +1 is stable by only 0.02 eV, which is within this method's error, so it may not be stable at all."]}, "run_times": {"this_property": ["Our DFT code, r²SCAN single point (8 atoms, 64 k-points): 11 s on 4 vCPUs (AMD EPYC).", "Our DFT code, HSE06 single point with band energies (8 atoms, 64 k-points, bands at 1 k-point): 46 s on 16 vCPUs (AMD EPYC).", "Our DFT code, r²SCAN single point with band energies (8 atoms, 147 k-points, bands at 4 k-points): 12 s on 4 vCPUs (AMD EPYC).", "Our DFT code, r²SCAN DFPT Γ-point phonons, permittivity and Born charges with their ground state (8 atoms, 100 k-points, further k-points of its own for the field's response): 39 s on 16 vCPUs (AMD EPYC).", "pydefect, finite-size charge corrections, 7 runs: 2 s each on 4 vCPUs (AMD EPYC), summing to 14 s.", "Its runs, timed or not, include those on the perfect crystal, and any on an element, but not those behind its hull of competing phases."]}}